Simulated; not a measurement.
{"formula": "Na3Sc2PaS6", "space_group": "C2/m", "property": "orbital make-up of the electronic states", "method": {"name": "r²SCAN, with Löwdin's projections of the states", "program": "our DFT code", "known_error": "In our tests on 61 crystals, our DFT code and VASP agreed within 0.05 eV on a centre and 1 point on a share nine times in ten, but another choice of orbitals often changes a share by 10 to 60% of itself, and typically moves a centre by 0.1 eV, or by 0.3 for an early metal's d and 0.7 for a metal's p."}, "notes": ["Our DFT code projects the states on free atoms' orbitals, made orthogonal by Löwdin's method, and our own script averages over energy, so counts and shares are approximate.", "A shell's centre is the mean energy of the middle 80% of its filled states, over all its element's atoms, and its marks are the means around their 10% and 90% points. Its count includes its share of the bonds, so a formally empty shell has one too.", "Energies are from the Fermi level, and states are counted down to −12 eV, or −17 for Sc 3d, Pa 6d and S 3p. A shell may have gaps between its marks, so its centre is a mean and needn't be a level. Weight in a distant band can pull a mark far out, and the centre too.", "In reality the 5f states of Pa are much changed by spin–orbit coupling and by correlation, which are left out, so their figures are only a rough guide.", "Densities of states are of both spins, and are converged to about 5%, except beside narrow peaks and in dips. Those at the Fermi level are averaged over about 0.1 eV, so beside a steep edge they take in its tail.", "The rest of the states lies in shells that aren't named, such as most elements' outer s, or in no orbital, as between the atoms. Most metals' empty p shells aren't projected on, so their neighbours' counts and shares take in part of that weight.", "The d shells of Sc and Pa are wide enough to take in part of the neighbours' states, so their weight in the filled states and at the Fermi level can be too high.", "The remaining notes are on the crystal's structure and ground state.", "Few compounds of Pa have been made, so a missing competing phase is likelier than usual.", "A partly filled 5f shell has several states in r²SCAN, and a calculation can end in one that is up to 0.1 eV per atom above the lowest, with another gap and another ranking of the magnetic orders.", "r²SCAN puts the filled 5f levels of protactinium too high and the empty ones too low, which can close a gap.", "r²SCAN can give a metal moments that are too large, or that the real one lacks, and can choose the wrong order."], "caution": "The crystal's structure or ground state is in some doubt; see the notes after the results.", "structure": {"cell": {"a": 6.654, "b": 11.53, "c": 6.997, "beta": 108.52}, "sites": [["Na", "2a", 0, 0, 0], ["Na", "4g", 0, 0.3343, 0], ["Sc", "4h", 0, 0.1668, 0.5], ["Pa", "2d", 0, 0.5, 0.5], ["S", "4i", 0.2304, 0, 0.7249], ["S", "8j", 0.2472, 0.3277, 0.7243]], "relaxed_in": "r²SCAN", "starting_structure": "a calculated one from the Alexandria database"}, "values": {"filled_shells": {"Sc 3d": {"electrons_per_atom": 1.7, "centre_eV": null, "lower_mark_eV": null, "upper_mark_eV": -0.2}, "Pa 6d": {"electrons_per_atom": 2.5, "centre_eV": null, "lower_mark_eV": null, "upper_mark_eV": -2.8}, "Pa 5f": {"electrons_per_atom": 1.8, "centre_eV": -1.79, "lower_mark_eV": -4.4, "upper_mark_eV": -0.3}, "S 3p": {"electrons_per_atom": 4.8, "centre_eV": -4.4, "lower_mark_eV": -5.7, "upper_mark_eV": -3.4}}, "states_at_the_fermi_level_per_eV_per_atom": 0.43, "mean_states_per_eV_per_atom_in_ranges_from_the_fermi_level": {"−1.5 to 0 eV": 0.11, "−0.3 to 0 eV": 0.26, "0 to 0.3 eV": 0.74, "0 to 1.5 eV": 1.02}, "shares_at_the_fermi_level_percent": {"Sc 3d": 46, "Pa 5f": 34, "Pa 6d": 8, "S 3p": 5, "the rest": 6}, "states_at_the_fermi_level_per_eV_per_atom_of_its_element": {"Sc 3d": 1.17, "Pa 6d": 0.42, "Pa 5f": 1.75, "S 3p": 0.046}}, "ground_state": {"method": "r²SCAN", "program": "our DFT code", "energy_above_hull_meV_per_atom": 35, "magnetic_order": "antiferromagnetic"}, "notes_on_the_results": {"notes": ["Part of Sc 3d lies far down, among the s bands, which pull its lower mark down to −9.8 eV, and can pull its centre too, which comes out at −4.06 eV, so neither is given as a value.", "Part of Pa 6d lies far down, among the s bands, which pull its lower mark down to −14.2 eV, and can pull its centre too, which comes out at −6.38 eV, so neither is given as a value.", "Within 1.5 eV of the Fermi level the density of states, per eV and atom and averaged over about 0.1 eV, is highest (2.02) at +1.05 eV. It stays above half of that from +0.83 to +1.23 eV. Unaveraged, it is under 0.002, as in a gap or a very light band, from about −2.88 to −0.63 eV.", "The remaining notes are on the crystal's structure and ground state.", "The ground state's moments on protactinium are the spins alone, without the orbital moments that spin–orbit coupling brings. The real moments on protactinium, and their order, may be quite different, or they may vanish."]}, "run_times": {"this_property": ["Our DFT code, r²SCAN single point with density of states (24 atoms, 108 k-points, 720-point k-mesh for the density of states, spin-polarised): 2.2 min on 16 vCPUs (AMD EPYC)."]}}